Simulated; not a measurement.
{"title": "AsH₃(g) → AsH₂* + H*, at two bonded surface atoms (bare Ga and bare P) on In₀.₅Ga₀.₅P(110)", "sort": "dissociative adsorption", "process": "epitaxy on In₀.₅Ga₀.₅P from the vapour, or its doping, pretreatment or contamination", "equation": "AsH₃(g) → AsH₂* + H*", "surface": "In₀.₅Ga₀.₅P(110): unreconstructed, and the face of cleavage rather than the usual one of growth. It is clean. The site is two bonded surface atoms (Ga and P), which are bare. In the equation, * marks a group on the surface.", "molecules": ["arsine"], "series": [{"series": "dissociative adsorption, as the crystal changes (reaction: AsH₃(g) → AsH₂* + H*; face: (110); cover of the other sites: none; site: two bonded surface atoms)", "what_changes": "the crystal", "here": "In₀.₅Ga₀.₅P, at two bonded surface atoms (bare Ga and bare P)"}, {"series": "dissociative adsorption, as the reaction changes (crystal: In₀.₅Ga₀.₅P; face: (110); cover of the other sites: none; at two bonded surface atoms (bare Ga and bare P))", "what_changes": "the reaction", "here": "AsH₃(g) → AsH₂* + H*"}], "method": {"slab": "The slab has 5 atomic layers, and was built at the weighted mean of the r²SCAN+rVV10 lattice constants of GaP and InP. Its atoms are in one fixed random arrangement, apart from the site's, and other arrangements would give other values. Its lowest layer is held, as is the underside's ending of H. The top's reconstruction and cover were chosen, and weren't tested against others. For this record DFT relaxed all but the 24 held atoms of the slab's 72 (Ga₁₅In₁₅P₃₀H₁₂), in a periodic cell of 12.01 by 11.32 Å at 90° (1.36 nm²) that is 25 Å high.", "dft": "Plane-wave PAW DFT in our DFT code, with a cutoff of 510 eV (around which the plane waves fade out), a 2×2 mesh of k-points shifted from Γ by 0.5 and 0.5 of a step, Gaussian smearing of 0.02 eV and a dipole correction. Each gas is one molecule in a box, at the same cutoff. Structures were converged on r²SCAN+rVV10's own forces, to 0.03 eV/Å unless a doubt says otherwise, by our optimiser, in which a learned potential only chooses the next point. Each energy is then a single point with a search for lower electronic states, magnetic ones included. The values in HSE06-D3(BJ), rev-vdW-DF2, RPBE and ωB97M-V are such single points on r²SCAN+rVV10's structures, and not those methods' own minima or saddles. RPBE has no dispersion term, so can put a state that dispersion binds, as it does a large adsorbed molecule, far too high.", "search": "Paths were searched with the potential PET-MAD (PET-MAD-S 1.6, learned from r²SCAN without spin), with D3(BJ) added. From 2 choices of reacting atoms it relaxed 103 poses with the bonds half made, tried to climb from 16 of them to saddles, and drove the bonds from 10 other starts, and found 17 paths, repeats included. The choices were of these sorts: AsH₂ goes to the Ga atom and H to the P atom; AsH₂ goes to the P atom and H to the Ga atom. 6 of the lowest paths were then tried in DFT. The record gives one that runs downhill from the gas if there is one, and otherwise the lowest, preferring those without side reactions. Each saddle has a negative curvature in DFT, and was followed down on both sides. A lower path, or another reaction altogether, may exist. Any barrier between the gas and the path's start wasn't searched for in DFT.", "zero_point_terms": "They are harmonic, from the vibrations of 10 atoms at and around the reacting bonds, with all the others held. Each is for r²SCAN+rVV10's own states, and needn't suit a method whose value is between others.", "warnings": "The optimiser's points go through the program's interface for dynamics, which can warn of a trajectory's energy whenever the search jumps to an unrelated structure. A real change of electronic state at a given structure shows against its single point, and is then listed as a doubt."}, "known_errors": ["This sort of step missed our check against measurements. Against 3 measured activation energies of hydrides' and HCl's sticking on Si(001) and Ge(001), with zero-point terms added and the lowest of our mechanisms for each, r²SCAN+rVV10 was off by 0.33 eV on average (98% of their mean size), and too low in each. On the same structures the error was 0.26 eV (77%) in HSE06-D3(BJ), 0.21 eV (62%) in rev-vdW-DF2, 0.19 eV (57%) in RPBE. An apparent activation energy of sticking is only a rough measure of the saddle's energy from the gas.", "In 94 random steps of this kind, a second search with two to four times the tries found a path more than 0.1 eV lower, or one with no barrier, in 6, where barriers averaged 1.0 eV. Six slower ones hadn't ended, and neither search can find a mechanism that wasn't among its routes.", "On our structures, mostly of non-metals, VASP's single points repeated 133 of r²SCAN+rVV10's barriers to 0.008 eV on average (1% of their mean size), and 159 reaction energies to 0.012 eV (1%). A finer k-mesh moved such values by under 0.01 eV on average (under 1%), and by 0.17 eV at most.", "Energies are electronic ones, extrapolated to no smearing, with no zero-point, thermal or entropy terms and no spin–orbit coupling. They hold for this slab and coverage, and the slab's size wasn't varied for this case."], "reacting_bonds": {"site_and_mechanism": "AsH₂ goes to the Ga atom and H to the P atom", "bonds_to_form": ["As73–Ga8", "H74–P4"], "bonds_to_break": ["As73–H74"]}, "outcome": "One saddle was found on the path.", "values": [{"quantity": "barrier", "definition": "The energy of the saddle less that of the path's start.", "eV": {"r²SCAN+rVV10": 1.03, "HSE06-D3(BJ)": 1.08, "rev-vdW-DF2": 0.99, "RPBE": 0.98, "ωB97M-V": 1.37}, "agreement": "The slab's 4 methods with dispersion span 0.38 eV, or 37% of r²SCAN+rVV10's value.", "zero_point_term_to_add_eV": {"r²SCAN+rVV10": -0.1}}, {"quantity": "saddle's energy from the gas", "definition": "The energy of the saddle less that of the reactants apart. It's negative where the saddle lies below the gas's level.", "eV": {"r²SCAN+rVV10": 0.38, "HSE06-D3(BJ)": 0.26, "rev-vdW-DF2": 0.47, "RPBE": 0.93, "ωB97M-V": 0.72}, "agreement": "The slab's 4 methods with dispersion agree on the sign, and span 0.46 eV, or 121% of r²SCAN+rVV10's value. RPBE, without dispersion, has the same sign as r²SCAN+rVV10.", "zero_point_term_to_add_eV": {"r²SCAN+rVV10": -0.04}}, {"quantity": "reverse barrier", "definition": "The energy of the saddle less that of the path's end.", "eV": {"r²SCAN+rVV10": 1.36, "HSE06-D3(BJ)": 1.41, "rev-vdW-DF2": 1.32, "RPBE": 1.29, "ωB97M-V": 1.7}, "agreement": "The slab's 4 methods with dispersion span 0.38 eV, or 28% of r²SCAN+rVV10's value.", "zero_point_term_to_add_eV": {"r²SCAN+rVV10": -0.09}}, {"quantity": "adsorption energy", "definition": "The energy of the path's start less that of the reactants apart. It's negative where the gas binds, before it reacts. Only places near the reacting sites were searched.", "eV": {"r²SCAN+rVV10": -0.65, "HSE06-D3(BJ)": -0.82, "rev-vdW-DF2": -0.52, "RPBE": -0.05, "ωB97M-V": -0.65}, "agreement": "The slab's 4 methods with dispersion agree on the sign, and span 0.30 eV, or 46% of r²SCAN+rVV10's value. RPBE, without dispersion, has the same sign as r²SCAN+rVV10.", "zero_point_term_to_add_eV": {"r²SCAN+rVV10": 0.06}}, {"quantity": "reaction energy", "definition": "The energy of the path's end less that of the reactants apart. It's negative where the step releases energy. The product is the minimum in which this path ends, and may not be the lowest.", "eV": {"r²SCAN+rVV10": -0.98, "HSE06-D3(BJ)": -1.16, "rev-vdW-DF2": -0.85, "RPBE": -0.36, "ωB97M-V": -0.98}, "agreement": "The slab's 4 methods with dispersion agree on the sign, and span 0.31 eV, or 32% of r²SCAN+rVV10's value. RPBE, without dispersion, has the same sign as r²SCAN+rVV10.", "zero_point_term_to_add_eV": {"r²SCAN+rVV10": 0.05}}], "rate_constants": {"about": "log₁₀ of rates in s⁻¹ over one saddle at one site, by harmonic transition-state theory. Each takes its method's energies, and r²SCAN+rVV10's quantum vibrations of the atoms that the zero-point terms cover, with those under 50 cm⁻¹ raised to that. The spread is that of the methods with dispersion. It isn't the whole error, since tunnelling, other paths, anharmonic motion and the other atoms' entropy are left out. None is given where a barrier is too low for the theory, or from a molecule that the method binds by under 3kT. They haven't been checked against measurements, and aren't rates of growth or etching.", "tables": [{"of": "From the gas over the saddle. It's for a free site and an ideal gas at 1 Torr, and holds while adsorbed molecules mostly desorb again. None is given where they would mostly fill the site.", "rates": [{"celsius": 400, "log10_per_second": {"r²SCAN+rVV10": -0.3, "HSE06-D3(BJ)": 0.6, "rev-vdW-DF2": -1.0, "RPBE": -4.5, "ωB97M-V": -2.9}, "spread_in_decades": 3.5}, {"celsius": 550, "log10_per_second": {"r²SCAN+rVV10": 0.3, "HSE06-D3(BJ)": 1.0, "rev-vdW-DF2": -0.3, "RPBE": -3.1, "ωB97M-V": -1.8}, "spread_in_decades": 2.8}, {"celsius": 700, "log10_per_second": {"r²SCAN+rVV10": 0.7, "HSE06-D3(BJ)": 1.3, "rev-vdW-DF2": 0.2, "RPBE": -2.1, "ωB97M-V": -1.1}, "spread_in_decades": 2.4}]}, {"of": "From the path's start over the saddle. The molecule can desorb instead, so this doesn't rank gases by how readily they react.", "rates": [{"celsius": 400, "log10_per_second": {"r²SCAN+rVV10": 5.4, "HSE06-D3(BJ)": 5.0, "rev-vdW-DF2": 5.6, "RPBE": null, "ωB97M-V": 2.8}, "spread_in_decades": 2.8}, {"celsius": 550, "log10_per_second": {"r²SCAN+rVV10": 6.7, "HSE06-D3(BJ)": 6.3, "rev-vdW-DF2": 6.9, "RPBE": null, "ωB97M-V": 4.5}, "spread_in_decades": 2.4}, {"celsius": 700, "log10_per_second": {"r²SCAN+rVV10": 7.6, "HSE06-D3(BJ)": 7.3, "rev-vdW-DF2": 7.8, "RPBE": null, "ωB97M-V": 5.8}, "spread_in_decades": 2.0}]}, {"of": "Backwards from the path's end over the saddle.", "rates": [{"celsius": 400, "log10_per_second": {"r²SCAN+rVV10": 3.2, "HSE06-D3(BJ)": 2.8, "rev-vdW-DF2": 3.5, "RPBE": 3.7, "ωB97M-V": 0.6}, "spread_in_decades": 2.9}, {"celsius": 550, "log10_per_second": {"r²SCAN+rVV10": 5.0, "HSE06-D3(BJ)": 4.6, "rev-vdW-DF2": 5.2, "RPBE": 5.4, "ωB97M-V": 2.9}, "spread_in_decades": 2.3}, {"celsius": 700, "log10_per_second": {"r²SCAN+rVV10": 6.2, "HSE06-D3(BJ)": 5.9, "rev-vdW-DF2": 6.4, "RPBE": 6.5, "ωB97M-V": 4.4}, "spread_in_decades": 2.0}]}]}, "states": {"about": "All of these are r²SCAN+rVV10's, unless a key names another method. An atom's number is its place in the cell, and a bonded neighbour is any atom within about 1.3 times the sum of the covalent radii, which at a saddle can be a mere contact. Energies count from the surface before the step, with any arriving gas far away. An imaginary wavenumber is from DFT's curvature along a direction that the optimiser's model gave, so its size is a lower limit. Stiff vibrations are the harmonic ones above 1300 cm⁻¹, of the atoms around the reacting bonds alone. A slab's gap and edges are those of the whole thin slab at its k-points, surface states and underside included, so they aren't the material's own. Those points omit Γ, so they can overstate even the slab's gap, and serve only to compare states. Where a molecule has no bound empty level, its LUMO is a state of its box. The dipole is the whole cell's, and is positive where its positive end is on top.", "in_order": [{"state": "the surface before the step", "is": "a minimum", "bonded_neighbours_Å": {"P4": "Ga8 2.31, In7 2.49, In16 2.56", "Ga8": "P4 2.31, P5 2.32, P20 2.34"}, "bader_charges_e": {"P4": -0.8, "Ga8": 0.81}, "gap_eV": {"r²SCAN+rVV10": 1.87, "HSE06-D3(BJ)": 2.31}, "band_edges_from_the_vacuum_eV": {"r²SCAN+rVV10": {"highest_filled": -5.66, "lowest_empty": -3.8}, "HSE06-D3(BJ)": {"highest_filled": -5.88, "lowest_empty": -3.57}}, "dipole_e_Å": -0.1}, {"state": "the arriving gas", "is": "a molecule of AsH₃", "lengths_Å": {"As73–H74": 1.52}, "stiff_vibrations_per_cm": [2189, 2204, 2204], "bonded_neighbours_Å": {"As73": "H76 1.52, H75 1.52, H74 1.52", "H74": "As73 1.52"}, "bader_charges_e": {"As73": 0.75, "H74": -0.25}, "homo_lumo_gap_eV": {"r²SCAN+rVV10": 6.79, "HSE06-D3(BJ)": 6.85}}, {"state": "the path's start", "is": "a minimum", "energy_eV": -0.65, "lengths_Å": {"As73–Ga8": 2.64, "H74–P4": 3.68, "As73–H74": 1.51}, "stiff_vibrations_per_cm": [2226, 2252, 2263], "bonded_neighbours_Å": {"P4": "Ga8 2.34, In7 2.48, In16 2.55", "Ga8": "P4 2.34, P5 2.35, P20 2.37, As73 2.64", "As73": "H76 1.50, H75 1.50, H74 1.51, Ga8 2.64", "H74": "As73 1.51"}, "bader_charges_e": {"P4": -0.83, "Ga8": 0.85, "As73": 0.74, "H74": -0.21, "sum over the atoms from the gas": 0.13}, "gap_eV": {"r²SCAN+rVV10": 1.89, "HSE06-D3(BJ)": 2.34}, "dipole_e_Å": 0.27}, {"state": "the saddle", "is": "a saddle", "energy_eV": 0.38, "lengths_Å": {"As73–Ga8": 2.49, "H74–P4": 1.72, "As73–H74": 1.82}, "angles_deg": {"H74–As73–Ga8": 75, "As73–H74–P4": 122}, "imaginary_wavenumber_per_cm": 881, "stiff_vibrations_per_cm": [2160, 2233], "bonded_neighbours_Å": {"P4": "H74 1.72, Ga8 2.40, In7 2.48, In16 2.56", "Ga8": "P20 2.35, P5 2.35, P4 2.40, As73 2.49", "As73": "H75 1.50, H76 1.51, H74 1.82, Ga8 2.49", "H74": "P4 1.72, As73 1.82"}, "bader_charges_e": {"P4": -0.77, "Ga8": 0.85, "As73": 0.32, "H74": 0.03, "sum over the atoms from the gas": -0.06}, "gap_eV": {"r²SCAN+rVV10": 1.92, "HSE06-D3(BJ)": 2.37}, "dipole_e_Å": 0.09}, {"state": "the path's end", "is": "a minimum", "energy_eV": -0.98, "lengths_Å": {"As73–Ga8": 2.44, "H74–P4": 1.42, "As73–H74": 3.95}, "stiff_vibrations_per_cm": [2160, 2176, 2403], "bonded_neighbours_Å": {"P4": "H74 1.42, Ga8 2.43, In7 2.50, In16 2.57", "Ga8": "P5 2.36, P20 2.41, P4 2.43, As73 2.44", "As73": "H75 1.52, H76 1.52, Ga8 2.44", "H74": "P4 1.42"}, "bader_charges_e": {"P4": -0.14, "Ga8": 0.82, "As73": 0.27, "H74": -0.48, "sum over the atoms from the gas": -0.72}, "gap_eV": {"r²SCAN+rVV10": 1.93, "HSE06-D3(BJ)": 2.38}, "dipole_e_Å": -0.14}]}, "structures": {"about": "Positions in Å of the reacting groups and the atoms that hold them, with the vacuum along +z. The slab is periodic in its plane, so two bonded atoms may be printed a cell apart. The minima and saddles are r²SCAN+rVV10's.", "the path's start": "P4 2.18 4.15 15.72; P5 5.87 4.00 15.57; In7 0.06 5.27 15.10; Ga8 4.06 5.43 15.12; In16 2.02 2.82 13.55; P20 4.02 7.15 13.49; As73 4.25 6.79 17.38; H74 3.65 6.02 18.53; H75 3.54 8.09 17.61; H76 5.57 7.12 18.02", "the saddle": "P4 2.17 4.25 15.55; P5 5.84 4.00 15.56; In7 -0.02 5.31 15.08; Ga8 4.14 5.58 15.18; In16 2.02 2.73 13.50; P20 4.04 7.19 13.47; As73 3.64 6.09 17.56; H74 2.63 4.63 17.17; H75 2.70 7.26 17.71; H76 4.65 6.45 18.63", "the path's end": "P4 2.17 4.41 15.35; P5 5.84 3.95 15.59; In7 -0.14 5.34 15.09; Ga8 4.24 5.69 15.46; In16 2.03 2.75 13.39; P20 4.04 7.14 13.54; As73 4.20 6.67 17.69; H74 2.14 3.53 16.46; H75 3.70 8.02 17.20; H76 5.65 7.10 17.56"}, "run_times": ["relaxations with the learned potential PET-MAD and D3(BJ) (72 atoms): 36 s on 8 vCPUs (AMD EPYC).", "search for the step's paths with the learned potential PET-MAD and D3(BJ) (76 atoms): 1,856 s on 16 vCPUs (AMD EPYC).", "r²SCAN+rVV10 relaxation in our DFT code, with the learned potential PET-MAD choosing the steps, 4 runs (72 to 76 atoms): 52 to 82 s each on 16 vCPUs (AMD EPYC, Intel Xeon).", "r²SCAN+rVV10 single point in our DFT code, with a search for lower electronic states, 7 runs (72 to 76 atoms): 84 to 253 s each on 16 vCPUs (AMD EPYC, AMD EPYC 9R45, Intel Xeon).", "r²SCAN+rVV10 relaxation of a molecule in our DFT code, with the learned potential PET-MAD choosing the steps (4 atoms): 14 s on 8 vCPUs (AMD EPYC).", "r²SCAN+rVV10 single point of a molecule in our DFT code, with a search for lower electronic states (4 atoms): 15 s on 8 vCPUs (AMD EPYC).", "r²SCAN+rVV10 search for saddles and their ends in our DFT code, with the learned potential PET-MAD choosing the steps (76 atoms): 2,166 s on 16 vCPUs (Intel Xeon).", "rev-vdW-DF2 single point of a molecule in our DFT code, with a search for lower electronic states (4 atoms): 11 s on 8 vCPUs (AMD EPYC).", "RPBE single point of a molecule in our DFT code, with a search for lower electronic states (4 atoms): 7 s on 8 vCPUs (AMD EPYC).", "HSE06-D3(BJ) single point of a molecule in our DFT code, with a search for lower electronic states (4 atoms): 12 s on 8 vCPUs (AMD EPYC).", "ωB97M-V single point of a molecule in our DFT code, with a search for lower electronic states (4 atoms): 36 s on 8 vCPUs (AMD EPYC).", "rev-vdW-DF2 single point in our DFT code, with a search for lower electronic states (72 atoms): 62 s on 16 vCPUs (AMD EPYC).", "RPBE single point in our DFT code, with a search for lower electronic states (72 atoms): 67 s on 16 vCPUs (Intel Xeon).", "HSE06-D3(BJ) single point in our DFT code, with a search for lower electronic states (72 atoms): 621 s on 16 vCPUs (Intel Xeon 6975P-C).", "ωB97M-V single point in our DFT code, with a search for lower electronic states (72 atoms): 1,395 s on 16 vCPUs (AMD EPYC).", "rev-vdW-DF2 single points on 3 structures in our DFT code, with a search for lower electronic states (76 atoms): 409 s on 16 vCPUs (AMD EPYC).", "RPBE single points on 3 structures in our DFT code, with a search for lower electronic states (76 atoms): 271 s on 16 vCPUs (AMD EPYC).", "HSE06-D3(BJ) single points on 3 structures in our DFT code, with a search for lower electronic states (76 atoms): 2,788 s on 16 vCPUs (Intel Xeon).", "ωB97M-V single points on 3 structures in our DFT code, with a search for lower electronic states (76 atoms): 8,833 s on 16 vCPUs (Intel Xeon 6975P-C).", "r²SCAN+rVV10 force constants by finite differences in our DFT code, 4 runs (72 to 76 atoms): 795 to 2,174 s each on 16 vCPUs (AMD EPYC, Intel Xeon).", "r²SCAN+rVV10 force constants by finite differences in our DFT code (4 atoms): 38 s on 8 vCPUs (AMD EPYC)."]}